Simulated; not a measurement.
{"formula": "K2UO2I4", "space_group": "C2/m", "property": "relaxed structure and formation energy", "method": {"name": "r²SCAN+rVV10", "program": "dft", "known_error": "On compounds of Pa to Cm in our tests, with or without rVV10, it missed over 50 measured formation enthalpies by 0.07 to 0.08 eV per atom and 147 volumes by 2.2% on average. Its competing phases and elements may have used any of our builds. Put on one zero, their energies agreed within 0.13 meV per atom in nine of ten, but about one magnetic run in fifty ended in another state."}, "notes": ["The values with spin–orbit coupling rest on a further run, with no atom moved. All the others leave it out. With Pa to Cm we haven't tested the coupling's effect on the formation energy against measurement, and it can differ much between functionals and between programs.", "The hull is built from a list of measured and predicted phases of these elements, in the same method. Most of those were relaxed by a learned potential and then loosely by DFT, which in a few left the potential's cell as it was.", "In our tests the cohesive energies of Th to Cm missed by up to 1 eV per atom.", "The formation energy is relative to bcc K, α-U, O₂ molecules and solid I₂.", "Our list of phases has no other structure of this formula, so none was compared.", "Uranium has no stable isotope, so this crystal is radioactive.", "Where empty 5f levels set the gap, that in r²SCAN+rVV10 can be far narrower than a hybrid functional's, and we haven't tested it against measurement.", "With spin–orbit coupling a gap in r²SCAN+rVV10 is usually too narrow, so it needn't be nearer the real one than the gap without."], "values": {"formation_energy_eV_per_atom": -1.923, "energy_above_hull_meV_per_atom": 83, "cohesive_energy_eV_per_atom": 4.07, "band_gap_eV": 1.57, "gap_is_direct": false, "least_direct_gap_eV": 1.59, "density_g_per_cm3": 4.58, "volume_Å3_per_atom": 34.49, "magnetic_order": "none", "formation_energy_with_spin_orbit_eV_per_atom": -1.924, "band_gap_with_spin_orbit_eV": 1.26, "least_direct_gap_with_spin_orbit_eV": 1.32, "dimensions_of_bonding": 3, "is_polar": false, "nearest_neighbours_Å": {"U–O": 1.76, "U–I": 3.06, "K–I": 3.61}, "neighbours": {"K": "8 I at 3.61 to 3.83 Å [KI₈ cube]", "U": "2 O at 1.76 Å (180° apart) and 4 I at 3.06 Å [UO₂I₄ octahedron, uneven bonds]", "O": "1 U at 1.76 Å", "I": "1 U at 3.06 Å and 4 K at 3.61 to 3.83 Å"}, "shortest_distances_of_other_pairs_Å": {"K–O": 4.01}, "lowest_mixture_of_other_formulas": [{"formula": "UO2I", "space_group": "Cmcm", "share_of_atoms": 0.444, "formation_energy_eV_per_atom": -2.81, "structure_is_by_analogy": true}, {"formula": "KI", "space_group": "Fm-3m", "share_of_atoms": 0.333, "formation_energy_eV_per_atom": -1.693, "structure_is_from": "the Materials Project"}, {"formula": "KI3", "space_group": "Pnma", "share_of_atoms": 0.222, "formation_energy_eV_per_atom": -0.867, "structure_is_by_analogy": true}], "energy_above_that_mixture_meV_per_atom": 83}, "structure": {"cell": {"a": 12.244, "b": 8.41, "c": 6.029, "beta": 91.16}, "sites": [["K", "4i", 0.3571, 0, 0.2414], ["U", "2a", 0, 0, 0], ["O", "4i", 0.1054, 0, 0.8051], ["I", "8j", 0.1237, 0.2609, 0.2555]], "relaxed_in": "r²SCAN+rVV10", "before_relaxation": {"source": "a calculated one from the Alexandria database", "space_group": "C2/m", "cell": {"a": 12.895, "b": 8.498, "c": 6.359, "beta": 94.88}, "sites": [["K", "4i", 0.3486, 0, 0.221], ["U", "2a", 0, 0, 0], ["O", "4i", 0.1032, 0, 0.827], ["I", "8j", 0.1191, 0.2596, 0.2569]]}}, "notes_on_the_results": {"notes": ["DFT reaches this structure both by itself and after a learned potential has taken the relaxation's first steps. No distortion of lower symmetry was looked for, except any that an order of spins or orbitals brings, so the crystal may be unstable against one.", "No moments survive from a start with parallel spins.", "The band gap is indirect, from the zone-boundary point k = (0, 0, 0.5) to the zone-boundary point k = (0.5, 0.5, 0). The least direct gap lies at the zone-boundary point k = (0, 0, 0.5). Here k is in the reciprocal axes of the conventional cell."]}, "run_times": {"relaxation_and_ground_state": ["The learned potential PET-OMat, first guess at the structure, which DFT may not use (9 atoms): 10 s on 4 vCPUs (AMD EPYC).", "r²SCAN+rVV10 single point, 4 runs (9 atoms): from 13 s (24 k-points) to 38 s (30 k-points, spin-polarised) on 4 vCPUs (Intel Xeon), summing to 2.0 min.", "r²SCAN+rVV10 relaxation, 4 runs (9 atoms): from 63 s (24 k-points, 2 steps) to 8.2 min (24 k-points, 22 steps) on 4 vCPUs (Intel Xeon), summing to 14 min.", "r²SCAN+rVV10 single point with band energies, 2 runs (9 atoms, 30 k-points): 11 s (bands at 57 k-points) and 15 s (bands at 79 k-points) on 16 vCPUs (Intel Xeon).", "r²SCAN+rVV10 single point with band energies (9 atoms, 30 k-points, bands at 34 k-points): 41 s on 4 vCPUs (Intel Xeon).", "r²SCAN+rVV10+SOC single point with band energies, 2 runs (9 atoms, 24 k-points): 11 s (bands at 10 k-points) and 11 s (with a search for the band edges over many further k-points) on 16 vCPUs (Intel Xeon).", "Together these used 80 vCPU-minutes."]}}